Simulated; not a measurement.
{"title": "HF replacing CF₃ on (*N)₂(*NH)Si(CF₃), on β-Si₃N₄(0001) with 6.0 NH₂ and 6.0 NH per nm²", "sort": "exchange of an end group", "process": "chemical etching, by neutral molecules or atoms in a vacuum, with no ions, light or solvent", "equation": "(*N)₂(*NH)Si(CF₃) + HF(g) → (*N)₂(*NH)SiF + CHF₃(g)", "notation": "A star marks an atom that is bound to the rest of the solid, a dot a dangling bond, and (g) one molecule or atom in the gas.", "surface": "β-Si₃N₄(0001) with 6.0 NH₂ and 6.0 NH per nm². On the reacting Si atom, CF₃ took the place of NH₂.", "molecules": ["HF, hydrogen fluoride"], "series": [{"series": "A molecule breaks one of a surface atom's bonds (the proton's relay: none; the surface: β-Si₃N₄(0001) with 6.0 NH₂ and 6.0 NH per nm²; the site: 1; the bond: to CF₃; the atom's end groups: (CF₃); the atom's bonds to the solid: 3)", "what_changes": "the etchant", "here": "HF"}, {"series": "A molecule breaks one of a surface atom's bonds (the etchant: HF; the surface: β-Si₃N₄(0001) with 6.0 NH₂ and 6.0 NH per nm²; the site: 1; the bond: to CF₃; the atom's end groups: (CF₃); the atom's bonds to the solid: 3)", "what_changes": "the proton's relay", "here": "none"}, {"series": "A molecule breaks one of a surface atom's bonds (the etchant: HF; the proton's relay: none; the surface: β-Si₃N₄(0001) with 6.0 NH₂ and 6.0 NH per nm²; the site: 1; the atom's bonds to the solid: 3; the kind of bond: an end group's)", "what_changes": "the atom's end groups", "here": "(CF₃), bond to CF₃"}, {"series": "A molecule breaks one of a surface atom's bonds (the etchant: HF; the proton's relay: none; the atom's end groups: (CF₃); the atom's bonds to the solid: 3; the kind of bond: an end group's)", "what_changes": "the surface and its site", "here": "β-Si₃N₄(0001) with 6.0 NH₂ and 6.0 NH per nm²; site 1; (*N)₂(*NH)Si(CF₃); bond to CF₃"}], "method": {"slab": "The slab was cut from the bulk crystal, with five atomic planes. Its lowest layers are held at the bulk's places, and their cut bonds are capped with H. Its top was annealed with the learned potential PET-MAD-S 1.6, and r²SCAN+rVV10 then chose among several forms. For this record DFT relaxed all but the 60 held atoms of the slab's 160 (Si₄₅CH₄₃N₆₈F₃), in a periodic cell of 13.16 by 13.16 Å at 120° (1.50 nm²) that is 25 Å high. The cell's sides and the held atoms' places were set beforehand, with our DFT code, another plane-wave PAW code.", "dft": "Plane-wave PAW DFT in VASP 6.6.1, with a cutoff of 500 eV, the Γ point alone, Gaussian smearing of 0.01 eV and a dipole correction. Each gas is one molecule in a box, at the same cutoff. The PAW datasets are VASP's C_GW_new, F_GW_new, H_GW, N_GW_new and Si, whose projectors are applied in real space on slabs. Structures were converged on r²SCAN+rVV10's own forces, to 0.03 eV/Å unless a doubt says otherwise, by our optimiser, in which a learned potential only chooses the next point. Each energy is then a single point from a fresh start, with its total moment held at a whole number. Where a closed shell on a slab had orbitals that polarise easily, or a narrow gap, a start with opposed moments was tried too, and a triplet if that won, if the gap was narrow or, in r²SCAN+rVV10, if one atom had filled and empty levels close together. A molecule with a small gap was tried at other total moments. Other methods began from r²SCAN+rVV10's moments, and on a slab kept an open shell's total. The lowest state is given, and that search can miss a lower one. The values in HSE06-D3(BJ), rev-vdW-DF2 and RPBE are such single points on r²SCAN+rVV10's structures, and not those methods' own minima or saddles. RPBE has no dispersion term, so can put a state that dispersion binds, as it does a large adsorbed molecule, far too high. Short launches in RPBE start each run, seed its spins, and print the charges of r²SCAN+rVV10's orbitals, which they then hold still. Their energies and forces, of which VASP can warn, aren't used. HSE06's exact exchange is on VASP's coarser grid (PRECFOCK = Fast), which by an estimate puts about 1% of such cases off by 0.02 to 0.05 eV, or over 10% of a small value.", "search": "Paths were searched with the potential PET-MAD (PET-MAD-S 1.6, learned from r²SCAN without spin), with D3(BJ) added. From 1 choice of reacting atoms it relaxed 151 poses with the bonds half made, tried to climb from 2 of them to saddles, and drove the bonds from 16 other starts, and found 4 paths, repeats included. 4 of the lowest paths were then tried in DFT. The record gives one that runs downhill from the gas if there is one, and otherwise the lowest, preferring those without side reactions. Each saddle has a negative curvature in DFT, and was followed down on both sides. A lower path, or another reaction altogether, may exist. Any barrier between the gas and the path's start wasn't searched for in DFT. Beside those counts, a second search from 21 new starts, with another learned potential, offered DFT two further paths. The path that is given came from it. The lowest product was also sought by a second search, from new starts. Adsorbed forms were then sought again, by 114 relaxations on PET-MAD, this time also keeping those in which a proton passes to a base. Some began on the nearby NH₂ groups, which was only tried for hydrogen halides. DFT relaxed none of the new forms.", "clusters": "A value “on a cluster” is the slab's in HSE06-D3(BJ), plus the named method's less HSE06-D3(BJ)'s on CH12F4N4Si2, which is cut from each structure around the reacting atoms, with H on its 8 cut bonds. A gas is its own cluster. Those runs are PySCF's, all-electron and scalar-relativistic (X2C), with density fitting and no counterpoise correction. The functionals are in x2c-TZVPPall with added diffuse functions, and the VV10 and rVV10 terms are evaluated on densities that were converged without them. CCSD(T) is on restricted Hartree–Fock orbitals in x2c-TZVPPall, with a frozen core, and without the empty natural orbitals that MP2 and HSE06 hardly fill. MP2 adds those orbitals and the step to x2c-QZVPPall with diffuse functions, without extrapolating. Whatever the cluster leaves out, such as most of a molecule's binding by dispersion, stays the hybrid's. As a test of the cut, the change from r²SCAN+rVV10 to HSE06-D3(BJ) in the barrier differs by 0.07 eV between cluster and slab, or 3% of that value. In six steps of deposition, ωB97M-V's values on a cluster lay a mean 0.07 eV (6%) from its values on the whole slab in our DFT code, mostly binding more, and 0.19 eV (25%) for one adsorption.", "zero_point_terms": "They are harmonic, from the vibrations of 11 atoms at and around the reacting bonds, with all the others held. DFT's are from central differences of 0.03 Å, which soften the turning of an X–H, so that a free H₂'s or HF's reads up to about 200i cm⁻¹. "}, "known_errors": ["Where 17 saddles from the same search were set against experiments, mostly for small molecules on silicon and metals, r²SCAN+rVV10's energy from the gas was off by 0.38 eV on average (70% of their mean size), and too low in 16. Against seven measured activation energies of eliminations from silanes, halodisilanes and germanes in the gas, r²SCAN+rVV10 with zero-point terms was off by 0.18 eV on average (8%), and missed our mark on the changes between like reactions (0.28 eV off, or about 100% of their mean size). On those molecules ωB97M-V (7%) and CCSD(T) (5%) met our marks. The highest step of one atom's removal didn't predict the measured activation energies of eight whole etches of Si and SiO₂, and missed our mark. Three of those, all by halogens or their atoms, had a stage for which no path to a stable product was found, and the other five were off by 0.8 eV on average (about 80%). These checks, and any counts of repeated searches, are from calculations in our DFT code, another code. The quickest 26 of 28 steps that were searched afresh in both codes had the same sort of outcome, though in one a search found only a part of the path. Their r²SCAN+rVV10 barriers and other energies differed by a mean 0.018 eV (under 2%), and by at most 0.05 eV but for two reaction energies (0.13 and 0.28 eV), whose searches probably found different products. The other 2 weren't compared.", "In a random 44 steps with a whole barrier, a harder search from another seed moved that by a mean 0.04 eV (3%), and lowered no highest saddle by over 0.05 eV, but in two it found only a barrier 0.3 or 0.5 eV (5 or 48%) higher. Of eight with a partial or stray path, it lowered one by 1.05 eV (75% of those barriers' mean). Of 11 with no barrier, it gave a saddle in one. ", "Energies are electronic ones, extrapolated to no smearing, with no zero-point, thermal or entropy terms and no spin–orbit coupling. They hold for this slab and coverage, and the slab's size wasn't varied for this case.", "A lower adsorbed form may still lie nearby. "], "doubts": ["The crystal's own narrow channels run straight through the slab, to its held back.", "Some of these results are doubtful; see the notes after them."], "reacting_bonds": {"mechanism_searched": "The reacting Si atom gains F, and the C atom from which it parts gains H.", "site_and_mechanism": "directly", "bonds_to_form": ["Si85–F161", "C157–H162"], "bonds_to_break": ["F161–H162", "Si85–C157"]}, "outcome": "One saddle was found on the path.", "values": [{"quantity": "barrier", "definition": "The energy of the saddle less that of the adsorbed complex. The path itself starts 0.89 eV above the latter, and no barrier between those two was calculated.", "eV": {"r²SCAN+rVV10": 2.7, "CCSD(T) on a cluster": 2.92, "HSE06-D3(BJ)": 2.75, "rev-vdW-DF2": 2.48, "RPBE": 2.24, "ωB97M-V on a cluster": 2.74}, "agreement": "The slab's 3 methods with dispersion span 0.27 eV, or 10% of r²SCAN+rVV10's value.", "zero_point_term_to_add_eV": {"r²SCAN+rVV10": -0.09}}, {"quantity": "saddle's energy from the gas", "definition": "The energy of the saddle less that of the reactants apart. It's negative where the saddle lies below the gas's level.", "eV": {"r²SCAN+rVV10": 1.93, "CCSD(T) on a cluster": 2.42, "HSE06-D3(BJ)": 2.11, "rev-vdW-DF2": 1.79, "RPBE": 1.91, "ωB97M-V on a cluster": 2.19}, "agreement": "The slab's 3 methods with dispersion agree on the sign, and span 0.32 eV, or 17% of r²SCAN+rVV10's value. RPBE, without dispersion, has the same sign as r²SCAN+rVV10.", "zero_point_term_to_add_eV": {"r²SCAN+rVV10": -0.05}}, {"quantity": "reverse barrier", "definition": "The energy of the saddle less that of the path's end.", "eV": {"r²SCAN+rVV10": 4.0, "CCSD(T) on a cluster": 4.56, "HSE06-D3(BJ)": 4.16, "rev-vdW-DF2": 3.72, "RPBE": 3.95, "ωB97M-V on a cluster": 4.26}, "agreement": "The slab's 3 methods with dispersion span 0.44 eV, or 11% of r²SCAN+rVV10's value.", "zero_point_term_to_add_eV": {"r²SCAN+rVV10": -0.19}}, {"quantity": "adsorption energy", "definition": "The energy of the adsorbed complex less that of the reactants apart. It's negative where the gas binds, before it reacts. Only places near the reacting sites were searched.", "eV": {"r²SCAN+rVV10": -0.77, "CCSD(T) on a cluster": -0.5, "HSE06-D3(BJ)": -0.64, "rev-vdW-DF2": -0.68, "RPBE": -0.32, "ωB97M-V on a cluster": -0.55}, "agreement": "The slab's 3 methods with dispersion agree on the sign, and span 0.13 eV, or 17% of r²SCAN+rVV10's value. RPBE, without dispersion, has the same sign as r²SCAN+rVV10.", "zero_point_term_to_add_eV": {"r²SCAN+rVV10": 0.04}}, {"quantity": "reaction energy", "definition": "The energy of the products apart less that of the reactants apart. It's negative where the step releases energy. The surface after was relaxed from this path's end, and may not be in its lowest form.", "eV": {"r²SCAN+rVV10": -1.75, "CCSD(T) on a cluster": -1.86, "HSE06-D3(BJ)": -1.77, "rev-vdW-DF2": -1.65, "RPBE": -2.05, "ωB97M-V on a cluster": -1.78}, "agreement": "The slab's 3 methods with dispersion agree on the sign, and span 0.12 eV, or 7% of r²SCAN+rVV10's value. RPBE, without dispersion, has the same sign as r²SCAN+rVV10.", "zero_point_term_to_add_eV": {"r²SCAN+rVV10": 0.13}}, {"quantity": "reaction energy before anything leaves", "definition": "The energy of the path's end less that of the reactants apart.", "eV": {"r²SCAN+rVV10": -2.07, "CCSD(T) on a cluster": -2.14, "HSE06-D3(BJ)": -2.05, "rev-vdW-DF2": -1.93, "RPBE": -2.04, "ωB97M-V on a cluster": -2.07}, "agreement": "The slab's 3 methods with dispersion agree on the sign, and span 0.14 eV, or 7% of r²SCAN+rVV10's value. RPBE, without dispersion, has the same sign as r²SCAN+rVV10.", "zero_point_term_to_add_eV": {"r²SCAN+rVV10": 0.14}}, {"quantity": "desorption energy of what leaves", "definition": "The energy of the products apart less that of the path's end. It includes the surface's relaxation afterwards, and no barrier to it was searched for.", "eV": {"r²SCAN+rVV10": 0.33, "CCSD(T) on a cluster": 0.28, "HSE06-D3(BJ)": 0.28, "rev-vdW-DF2": 0.28, "RPBE": -0.01, "ωB97M-V on a cluster": 0.29}, "agreement": "The slab's 3 methods with dispersion agree on the sign, and span 0.05 eV, or 15% of r²SCAN+rVV10's value.", "zero_point_term_to_add_eV": {"r²SCAN+rVV10": -0.01}}], "rate_constants": {"about": "log₁₀ of rates in s⁻¹ over one saddle at one site, by harmonic transition-state theory. Each takes its method's energies, and r²SCAN+rVV10's quantum vibrations of the atoms that the zero-point terms cover, with those under 50 cm⁻¹ raised to that. The spread is that of the methods with dispersion. It isn't the whole error, since tunnelling, other paths, anharmonic motion and the other atoms' entropy are left out. None is given where a barrier is too low for the theory, or from a molecule that the method binds by under 3kT. They haven't been checked against measurements, and aren't rates of growth or etching.", "tables": [{"of": "From the gas over the saddle. It's for a free site and an ideal gas at 1 Torr, and holds while adsorbed molecules mostly desorb again. None is given where they would mostly fill the site.", "rates": [{"celsius": 25, "log10_per_second": {"r²SCAN+rVV10": null, "CCSD(T) on a cluster": -36.1, "HSE06-D3(BJ)": null, "rev-vdW-DF2": null, "RPBE": -27.6, "ωB97M-V on a cluster": -32.3}}, {"celsius": 250, "log10_per_second": {"r²SCAN+rVV10": -14.2, "CCSD(T) on a cluster": -18.9, "HSE06-D3(BJ)": -15.9, "rev-vdW-DF2": -12.9, "RPBE": -14.0, "ωB97M-V on a cluster": -16.7}, "spread_in_decades": 6.0}, {"celsius": 600, "log10_per_second": {"r²SCAN+rVV10": -6.8, "CCSD(T) on a cluster": -9.6, "HSE06-D3(BJ)": -7.8, "rev-vdW-DF2": -6.0, "RPBE": -6.7, "ωB97M-V on a cluster": -8.3}, "spread_in_decades": 3.6}]}, {"of": "From the adsorbed complex over the saddle. The molecule can desorb instead, so this doesn't rank gases by how readily they react.", "rates": [{"celsius": 25, "log10_per_second": {"r²SCAN+rVV10": -30.6, "CCSD(T) on a cluster": -34.3, "HSE06-D3(BJ)": -31.4, "rev-vdW-DF2": -26.8, "RPBE": -22.7, "ωB97M-V on a cluster": -31.2}, "spread_in_decades": 7.5}, {"celsius": 250, "log10_per_second": {"r²SCAN+rVV10": -11.3, "CCSD(T) on a cluster": -13.4, "HSE06-D3(BJ)": -11.8, "rev-vdW-DF2": -9.1, "RPBE": -6.8, "ωB97M-V on a cluster": -11.7}, "spread_in_decades": 4.3}, {"celsius": 600, "log10_per_second": {"r²SCAN+rVV10": -1.0, "CCSD(T) on a cluster": -2.2, "HSE06-D3(BJ)": -1.3, "rev-vdW-DF2": 0.3, "RPBE": 1.7, "ωB97M-V on a cluster": -1.2}, "spread_in_decades": 2.5}]}, {"of": "Backwards from the path's end over the saddle. The molecule can desorb instead, so this doesn't rank gases by how readily they react.", "rates": [{"celsius": 25, "log10_per_second": {"r²SCAN+rVV10": -52.4, "CCSD(T) on a cluster": -61.8, "HSE06-D3(BJ)": -55.1, "rev-vdW-DF2": -47.6, "RPBE": null, "ωB97M-V on a cluster": -56.8}, "spread_in_decades": 14.2}, {"celsius": 250, "log10_per_second": {"r²SCAN+rVV10": -24.5, "CCSD(T) on a cluster": -29.9, "HSE06-D3(BJ)": -26.1, "rev-vdW-DF2": -21.8, "RPBE": null, "ωB97M-V on a cluster": -27.0}, "spread_in_decades": 8.1}, {"celsius": 600, "log10_per_second": {"r²SCAN+rVV10": -9.6, "CCSD(T) on a cluster": -12.8, "HSE06-D3(BJ)": -10.5, "rev-vdW-DF2": -8.0, "RPBE": null, "ωB97M-V on a cluster": -11.1}, "spread_in_decades": 4.8}]}]}, "notes": ["A separate search over sites and conformers found no product of this equation alone that lies more than 0.05 eV below this path's."], "states": {"about": "All of these are r²SCAN+rVV10's, unless a key names another method. An atom's number is its place in the cell, and a bonded neighbour is any atom within about 1.3 times the sum of the covalent radii, which at a saddle can be a mere contact. Energies count from the surface before the step, with any arriving gas far away. An imaginary wavenumber is from DFT's curvature along a direction that the optimiser's model gave, so its size is roughly a lower limit. Stiff vibrations are the harmonic ones above 1300 cm⁻¹, of the atoms around the reacting bonds alone. A slab's gap and edges are those of the whole thin slab at its k-points, surface states and underside included, so they aren't the material's own. Where a molecule has no bound empty level, its LUMO is a state of its box. The dipole is the whole cell's, and is positive where its positive end is on top. Bader's charges are from VASP's smooth valence density, in basins that critic2 found, and in tests lay up to 0.23 e from those of our DFT code (about 6% of Si's, and 10% of H's). ", "in_order": [{"state": "the surface before the step", "is": "a minimum", "lengths_Å": {"Si85–C157": 1.97}, "stiff_vibrations_per_cm": [3380], "bonded_neighbours_Å": {"Si85": "N99 1.70, N94 1.71, N79 1.72, C157 1.97", "C157": "F160 1.35, F158 1.37, F159 1.38, Si85 1.97"}, "bader_charges_e": {"Si85": 3.03, "C157": 1.24}, "gap_eV": {"r²SCAN+rVV10": 4.0, "HSE06-D3(BJ)": 4.5}, "band_edges_from_the_vacuum_eV": {"r²SCAN+rVV10": {"highest_filled": -4.63, "lowest_empty": -0.63}, "HSE06-D3(BJ)": {"highest_filled": -5.23, "lowest_empty": -0.74}}, "dipole_e_Å": 0.43}, {"state": "the arriving gas", "is": "a molecule of HF", "lengths_Å": {"F161–H162": 0.92}, "stiff_vibrations_per_cm": [4055], "bonded_neighbours_Å": {"F161": "H162 0.92", "H162": "F161 0.92"}, "bader_charges_e": {"F161": -0.77, "H162": 0.77}, "homo_lumo_gap_eV": {"r²SCAN+rVV10": 9.72, "HSE06-D3(BJ)": 10.73}}, {"state": "the adsorbed complex", "is": "a minimum off the path, the lowest that was found with the gas whole, which may lie at another site", "energy_eV": -0.77, "lengths_Å": {"F161–H162": 1.08, "H162–N150": 1.35, "F161–H131": 2.03}, "stiff_vibrations_per_cm": [1348, 1532, 3376], "bonded_neighbours_Å": {"H131": "N98 1.02", "N150": "H156 1.02, H153 1.02, H162 1.35, Si93 1.78", "F161": "H162 1.08", "H162": "F161 1.08, N150 1.35"}, "bader_charges_e": {"H131": 0.48, "N150": -1.6, "F161": -0.81, "H162": 0.66, "sum over the atoms from the gas": -0.15}, "gap_eV": {"r²SCAN+rVV10": 4.22, "HSE06-D3(BJ)": 4.74}, "dipole_e_Å": 0.18, "other_bonds_since_the_reactants": "N150–H162 formed"}, {"state": "the path's start", "is": "a minimum", "energy_eV": 0.11, "lengths_Å": {"Si85–F161": 2.79, "C157–H162": 2.61, "F161–H162": 1.02, "Si85–C157": 2.01}}, {"state": "the saddle", "is": "a saddle", "energy_eV": 1.93, "lengths_Å": {"Si85–F161": 3.29, "C157–H162": 1.48, "F161–H162": 1.08, "Si85–C157": 3.08}, "angles_deg": {"H162–F161–Si85": 50, "C157–Si85–F161": 46, "F161–H162–C157": 157, "Si85–C157–H162": 62}, "imaginary_wavenumber_per_cm": 227, "stiff_vibrations_per_cm": [1313, 1438, 3426], "bonded_neighbours_Å": {"Si85": "N99 1.66, N94 1.67, N79 1.68", "C157": "F160 1.36, F159 1.38, F158 1.39", "F161": "H162 1.08", "H162": "F161 1.08"}, "bader_charges_e": {"Si85": 2.89, "C157": 1.41, "F161": -0.8, "H162": 0.59}, "gap_eV": {"r²SCAN+rVV10": 2.63, "HSE06-D3(BJ)": 3.54}, "dipole_e_Å": -0.19}, {"state": "the path's end", "is": "a minimum", "energy_eV": -2.07, "lengths_Å": {"Si85–F161": 1.62, "C157–H162": 1.09, "F161–H162": 2.2, "Si85–C157": 4.2}, "stiff_vibrations_per_cm": [1358, 1373, 3158, 3364], "bonded_neighbours_Å": {"Si85": "F161 1.62, N99 1.70, N94 1.71, N79 1.71", "C157": "H162 1.09, F160 1.34, F158 1.34, F159 1.35", "F161": "Si85 1.62", "H162": "C157 1.09"}, "bader_charges_e": {"Si85": 3.14, "C157": 1.82, "F161": -0.87, "H162": 0.18}, "gap_eV": {"r²SCAN+rVV10": 3.93, "HSE06-D3(BJ)": 4.36}, "dipole_e_Å": 0.46}, {"state": "the surface after the step", "is": "a minimum", "lengths_Å": {"Si85–F161": 1.61}, "stiff_vibrations_per_cm": [3374], "bonded_neighbours_Å": {"Si85": "F161 1.61, N99 1.70, N94 1.71, N79 1.72", "F161": "Si85 1.61"}, "bader_charges_e": {"Si85": 3.15, "F161": -0.87}, "gap_eV": {"r²SCAN+rVV10": 3.86, "HSE06-D3(BJ)": 4.3}, "band_edges_from_the_vacuum_eV": {"r²SCAN+rVV10": {"highest_filled": -4.42, "lowest_empty": -0.57}, "HSE06-D3(BJ)": {"highest_filled": -5.05, "lowest_empty": -0.74}}, "dipole_e_Å": 0.6}, {"state": "the leaving gas", "is": "a molecule of CHF₃", "lengths_Å": {"C157–H162": 1.09}, "stiff_vibrations_per_cm": [1366, 1367, 3103], "bonded_neighbours_Å": {"C157": "H162 1.09, F160 1.34, F159 1.34, F158 1.34", "H162": "C157 1.09"}, "bader_charges_e": {"C157": 1.89, "H162": 0.11}, "homo_lumo_gap_eV": {"r²SCAN+rVV10": 9.82, "HSE06-D3(BJ)": 10.62}}]}, "structures": {"about": "Positions in Å of the reacting groups and the atoms that hold them, with the vacuum along +z. The minima and saddles are r²SCAN+rVV10's. The slab is periodic in its plane, so two bonded atoms may be printed a cell apart.", "the path's start": "N79 1.95 1.37 11.59; Si85 1.54 2.29 13.02; N94 2.21 3.86 13.12; N99 -0.14 2.50 12.94; C157 2.08 1.72 14.87; F158 3.09 2.53 15.36; F159 1.02 2.02 15.68; F160 2.50 0.49 15.21; F161 0.24 0.08 14.12; H162 1.04 -0.34 13.65", "the saddle": "N79 1.98 1.39 11.53; Si85 1.49 2.34 12.82; N94 2.20 3.81 13.18; N99 -0.16 2.40 12.94; C157 2.24 1.79 15.76; F158 3.59 1.68 15.46; F159 2.08 3.13 16.06; F160 2.14 1.18 16.97; F161 0.27 0.37 15.14; H162 1.13 1.02 15.16", "the path's end": "N79 1.97 1.39 11.53; Si85 1.54 2.24 12.96; N94 2.19 3.80 13.17; N99 -0.15 2.41 12.95; C157 2.86 2.32 16.94; F158 4.07 2.20 16.37; F159 2.48 3.61 16.85; F160 2.98 2.02 18.24; F161 2.01 1.40 14.26; H162 2.13 1.68 16.44"}, "notes_on_the_results": {"doubts": ["The path's start lies 0.89 eV above the adsorbed complex. No path up to it was converged, so a higher saddle may lie there.", "Another proposed path, which might be lower, came to nothing in DFT. It reacted in another way first."]}, "run_times": ["relaxations with the learned potential PET-MAD and D3(BJ) (160 atoms): 101 s on 8 vCPUs (AMD EPYC).", "search for the step's paths with the learned potential PET-MAD and D3(BJ) (162 atoms): 4,885 s on 16 vCPUs (Intel Xeon).", "starts for a second search with the learned potential PET-MAD and D3(BJ) (162 atoms): 442 s on 8 vCPUs (AMD EPYC).", "searches for saddles and their ends with a learned potential, and not DFT (162 atoms): 193 s on one shared H100.", "single points on a second search's paths with the learned potential PET-MAD and D3(BJ) (162 atoms): 177 s on 4 vCPUs (AMD EPYC).", "search for the lowest product with the learned potential PET-MAD and D3(BJ) (162 atoms): 485 s on 16 vCPUs (AMD EPYC).", "first guesses at the step's saddles with the learned potential PET-MAD and D3(BJ) (162 atoms): 612 s on 16 vCPUs (AMD EPYC).", "relaxations with a learned potential, and not DFT (157 atoms): 30 s on one shared H100.", "checks of the proposed structures with the learned potential PET-MAD and D3(BJ) (162 atoms): 71 s on 8 vCPUs (AMD EPYC).", "search for adsorbed complexes with the learned potential PET-MAD and D3(BJ) (162 atoms): 1,260 s on 16 vCPUs (AMD EPYC).", "single points of a molecule or a capped cluster in HSE06-D3(BJ), ωB97M-V, r²SCAN+rVV10, in a triple-zeta basis, in PySCF, 4 runs (2 to 21 atoms): 10 to 160 s each on 8 vCPUs (AMD EPYC).", "CCSD(T) of a molecule or a capped cluster in a triple-zeta basis, with MP2 in a quadruple-zeta one, in PySCF, 5 runs (18 to 23 atoms): 228 to 2,842 s each on 16 vCPUs (AMD EPYC, Intel Xeon).", "CCSD(T) of a molecule or a capped cluster in a triple-zeta basis, with MP2 in a quadruple-zeta one, in PySCF, 2 runs (2 to 5 atoms): 10 to 21 s each on 8 vCPUs (AMD EPYC).", "single points of a molecule or a capped cluster in HSE06-D3(BJ), ωB97M-V, r²SCAN+rVV10, in a triple-zeta basis, in PySCF, 3 runs (23 atoms): 144 to 198 s each on 16 vCPUs (AMD EPYC, Intel Xeon)."]}